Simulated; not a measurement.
{"formula": "SrCa5S6", "space_group": "C2/m", "property": "point defect", "of": {"defect": "Li on Sr's site"}, "method": {"name": "DD-RSH-CAM supercell at one k-point, with the atoms held where r²SCAN left them after a search in PBEsol, and corrected for its size", "program": "VASP 6.6.1, with our DFT code for the band gap and the permittivities, and pydefect 0.10.1 for the correction", "known_error": "Four deep acceptors' levels were 0.4 to 1.2 eV deeper than measured."}, "notes": ["Charges from +1 to −1 were calculated, in a supercell of 48 atoms whose images lie 10.8 Å apart. There, at one mean-value k-point, away from Γ, VASP relaxed ten defect structures with PBEsol, and then, with r²SCAN, the best at each charge that the defect held. A relaxation stops, often at its first step in the second functional, once it is predicted to gain under 4 meV more in the first or 8 meV in the second, and that gain is counted. One that runs out of steps may have up to 50 meV left. The size correction (after Kumagai and Oba) uses a static permittivity of 11.0.", "This Li has no valence electron left to give once the defect's charge is −1, so at +1 the further holes are on the host's atoms. Only the nearest neighbours are listed, so longer bonds may be left out.", "The remaining notes are on the crystal's structure and ground state.", "The gap in r²SCAN is typically 20 to 30% too narrow, by our tests."], "caution": "Some of these results are doubtful; see the notes after them.", "values": {"host_band_gap_eV": 4.23, "stable_charges": [1, -1], "transition_levels": [{"charges": "+1/-1", "above_valence_band_eV": 0.84, "below_conduction_band_eV": 3.4}]}, "structure": {"cell": {"a": 7.053, "b": 12.215, "c": 7.05, "beta": 109.49}, "sites": [["Sr", "2a", 0, 0, 0], ["Ca", "2d", 0, 0.5, 0.5], ["Ca", "4g", 0, 0.3331, 0], ["Ca", "4h", 0, 0.1664, 0.5], ["S", "4i", 0.2561, 0, 0.7447], ["S", "8j", 0.2446, 0.3294, 0.746]], "relaxed_in": "r²SCAN", "starting_structure": "a calculated one from the Alexandria database"}, "ground_state": {"method": "r²SCAN", "program": "our DFT code", "energy_above_hull_meV_per_atom": 10, "magnetic_order": "none"}, "notes_on_the_results": {"notes": ["VASP then ran DD-RSH-CAM on three of the defect's structures and on the perfect cell, with the atoms held. Those are the states that were stable in r²SCAN or might become so, and the hybrid hasn't tested any other charge. The valence-band top is the perfect cell's highest level, moved by r²SCAN's step from its k-point to the true top, and the gap of 4.2 eV is DD-RSH-CAM's by our DFT code. DD-RSH-CAM's share of exact exchange falls from 100% at short range to 22% at long range, which is the inverse of the crystal's electronic permittivity, and is half way between at 0.4 Å.", "As the Fermi level rises through the gap, the defect's charge goes from +1 to −1. (+1/−1) lies 0.84 eV above the valence-band top and 3.40 eV below the conduction-band bottom. It takes more than one electron at once (negative U), and there the charge 0 lies 0.33 eV higher.", "Counting from the valence-band top, the study from r²SCAN's energies, in HSE06's gap of 3.4 eV, has (+1/0) unsettled at 0.02 eV; (0/−1) at 0.46 eV. That puts (0/−1) 2.97 eV below HSE06's conduction-band bottom. That study's energy at a charge of 0 isn't plain r²SCAN's, whose self-interaction tends to spread a carrier. The trapped hole's energy is taken from its orbital, as calculated in the same structure without that carrier.", "At a charge of −1, it has 6 S at 2.88 to 2.93 Å, where Sr had 6 S at 2.94 Å. At a charge of +1, it has 6 S at 2.55 to 3.04 Å, where Sr had 6 S at 2.94 Å, and lies 0.5 Å off the site, and 2 S atoms have moved 1.0 to 1.1 Å towards the defect's site, and two S have formed a bond of 2.14 Å.", "With self-interaction taken out, the study in r²SCAN traps a hole 0.46 eV from the valence-band top, at a charge of 0. Methods can differ by half an eV or more on such a carrier, even on one structure."]}, "run_times": {"this_property": ["Our DFT code, r²SCAN DFPT permittivity and Born charges with their ground state (12 atoms, 36 k-points, further k-points of its own for the field's response): 18 s on 16 vCPUs (AMD EPYC).", "Our DFT code, RPA@r²SCAN dielectric matrix at one q-point with its ground state (12 atoms, 3 k-points, 1,194 empty bands, 150 eV screening cutoff): 31 s on 16 vCPUs (Intel Xeon).", "Our DFT code, DD-RSH-CAM single point (12 atoms, 36 k-points): 68 s on 16 vCPUs (Intel Xeon).", "Our DFT code, DD-RSH-CAM's screened stand-in single point with band energies (12 atoms, 36 k-points, bands at 1 k-point): 73 s on 16 vCPUs (Intel Xeon).", "Our DFT code, r²SCAN single point (12 atoms, 36 k-points): 7 s on 4 vCPUs (AMD EPYC).", "Our DFT code, HSE06 single point with band energies (12 atoms, 36 k-points, bands at 1 k-point): 30 s on 16 vCPUs (AMD EPYC).", "Our DFT code, r²SCAN single point with band energies (12 atoms, 4×4×4 k-mesh, bands at 4 k-points): 8 s on 4 vCPUs (AMD EPYC).", "Our DFT code, r²SCAN DFPT Γ-point phonons, permittivity and Born charges with their ground state (12 atoms, 36 k-points, further k-points of its own for the field's response): 26 s on 16 vCPUs (AMD EPYC).", "pydefect, finite-size charge corrections, 17 runs: 2 to 4 s each on 4 vCPUs, summing to 51 s.", "Its runs, timed or not, include those on the perfect crystal, and the semilocal search for the defect's structures."]}}